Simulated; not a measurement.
{"material": "TiB₂ on AlGaN₂(0001)", "family": "contacts to nitride semiconductors", "design": {"semiconductor": "AlGaN2", "face": "(0001)", "contact": "TiB2"}, "name": "TiB₂ on AlGaN₂(0001)", "semiconductor": "AlGaN2", "semiconductor_face": "(0001)", "contact": "TiB2", "contact_structure": "AlB₂ type", "contact_space_group": "P6/mmm", "spin": "none, so any magnetic order is left out", "terminating_element": null, "segregated_element": null, "method": "Periodic cells of alternating semiconductor and contact, each with two interfaces and its own orientation of the contact, which takes the strain. The learned potential PET-MAD chose each cell's endings and arrangement. Our DFT code then relaxed all but the semiconductor's middle in r²SCAN (PAW, 480 eV). A barrier joins r²SCAN's Fermi level to the bulk's HSE06 band edges through the electrostatic potential in that middle, with spin–orbit coupling in the valence edge. It is the named face's, and the interface energy is the mean of that face's and the opposite one's. The interface energy is against the bulk semiconductor and the strained contact, whose strain energy is the learned potential's, at the chemical potentials given, which are in the middle of any range that is left free, and against the pure element for any added atoms. That with no reservoir has each cell at the potentials that favour it least, of those that the two crystals allow with the difference between the two mixed elements held as given. A relaxation has settled once its forces are under 0.12 eV/Å and the next step promises under 0.03 eV, or once they are under 0.35 eV/Å and two steps have gained under 0.03 eV.", "check_against_measurements": {"summary": "This method failed its comparison with measurements on such contacts. Against published electron barriers of 13 contacts on GaN and AlN, it was 1.16 eV off (root mean square), though studies of n-type and p-type layers differ by more than that among themselves. Within one study, the difference between two contacts was 1.00 eV off, which is worse than the 0.42 eV of predicting none. AlGaN₂, BN, most compounds and interface energies are unchecked. That comparison came before the search was made to favour stoichiometric faces, and a rerun of most of its cases was still worse than predicting none. The calculated gaps of GaN and AlN are 3.15 and 5.61 eV, against a measured 3.43 (Liu et al., MRS Proceedings) and 6.02 (Physical Review B 82, 075208, 2010). So these values are this method's, and aren't known to be a real contact's.", "properties": {}}, "notes": ["with one cell, the barrier is that of the arrangement found, and another search could give a different one", "across this face the ordered alloy is a stack of pure planes, and each face is tried with only three of its four endings, so which parent compound's layer the contact meets, and a surplus of up to a plane, needn't be a preference", "on this polar face the barrier is rough, as the potential's slope in the semiconductor's middle is followed in a straight line to the face", "every interface is clean and at 0 K; the search lets the outer 3 to 4 Å of each crystal mix, which for a reactive metal can take up most or all of the contact, as that may be only 11 Å thick", "the search is short and can miss the lowest arrangement, and the barriers have no image lowering or band bending", "the k-mesh is shifted to leave out the zone's centre, so states at a band's very edge aren't sampled; a negative barrier means that the Fermi level lies in the band, and its size is rough", "VASP supplied the band edges' small steps from the k-mesh to the true extrema, and the spin–orbit shift", "the two mixed elements' chemical potentials differ as the energies of formation of AlN and GaN do, or as nearly as the contact allows", "in choosing the cells, any more or less N than a stoichiometric face has was priced at whichever end of the semiconductor's range of chemical potentials favours it least", "AlGaN₂ is an ordered crystal, which stands for the alloy with equal parts", "the search could add or remove outer atoms, so the element that meets the contact needn't be the one that usually ends this face"], "caution": "Some of these results are doubtful; see the notes after them.", "electron_barrier_eV": 2.4, "hole_barrier_eV": 1.79, "hse06_band_gap_eV": 4.18, "interface_energy_J_per_m2": 0.74, "interface_energy_with_no_reservoir_J_per_m2": 3.64, "values_are": "means over the cells", "cells_without_a_result": 0, "barrier_standard_error_eV": 0.27, "barrier_standard_error_is": "from the 0.27 eV by which such a contact's cells usually scatter", "chemical_potentials_against_the_elements_eV": {"Al": -2.6, "Ga": -0.65, "N": -0.65, "Ti": -1.68, "B": -0.84}, "cells": [{"contact_face": "(0001)", "contact_strains_percent": [4.0, 4.0], "area_angstrom2": 25.7, "formula": "Al12B24Ga11N27Ti16", "electron_barrier_eV": 2.4, "hole_barrier_eV": 1.79, "interface_energy_J_per_m2": 0.74, "rough_electron_barrier_at_the_opposite_face_eV": -0.39, "k_mesh": [6, 6, 1], "largest_force_eV_per_angstrom": 0.08, "relaxation_settled": true, "thickest_mixed_layer_angstrom": 0.7, "contact_atoms": 40, "contact_atoms_over_3.6_angstrom_from_the_semiconductors": 21, "structure_from_the_learned_potential": {"lattice_angstrom": [[0.0, 5.448, 0.0], [-4.718, -2.724, 0.0], [-1.573, 0.907, 35.924]], "species": ["Ti", "Ti", "Ti", "B", "B", "B", "B", "B", "B", "Ti", "Ti", "Ti", "N", "N", "N", "Ti", "Ga", "Ga", "N", "N", "N", "Al", "Al", "Al", "N", "N", "N", "Ga", "Ga", "Ga", "N", "N", "N", "Al", "Al", "Al", "N", "N", "N", "Ga", "Ga", "Ga", "N", "N", "N", "Al", "Al", "Al", "N", "N", "N", "Ga", "Ga", "Ga", "N", "N", "N", "Al", "Al", "Al", "N", "N", "N", "Ti", "Ti", "Ti", "B", "B", "B", "B", "B", "B", "Ti", "Ti", "Ti", "B", "B", "B", "B", "B", "B", "Ti", "Ti", "Ti", "B", "B", "B", "B", "B", "B"], "cartesian_positions_angstrom": [[-1.572, 0.906, -15.332], [-3.144, 3.63, -15.332], [0.001, 3.632, -15.332], [-1.57, 2.721, -13.759], [-3.146, -0.003, -13.758], [0.001, -0.0, -13.758], [0.002, 1.814, -13.756], [-1.571, -0.91, -13.744], [-3.144, 1.814, -13.744], [0.002, 3.621, -12.215], [-3.15, -1.814, -12.215], [-1.563, 0.91, -12.215], [-3.121, 0.012, -10.671], [0.002, 5.42, -10.67], [-1.593, 2.736, -10.669], [-4.714, -0.908, -9.916], [-3.142, 1.815, -9.843], [-1.569, 4.538, -9.843], [-3.144, 1.815, -7.931], [-1.571, -0.907, -7.93], [0.0, 1.816, -7.931], [0.001, 0.003, -7.297], [-1.57, 2.723, -7.296], [-3.149, -0.002, -7.296], [-3.144, 0.003, -5.445], [-0.001, -0.001, -5.446], [-1.576, 2.726, -5.446], [-4.719, -0.907, -4.74], [-1.574, 4.542, -4.736], [-3.146, 1.818, -4.736], [-4.718, -0.908, -2.798], [-1.573, 4.54, -2.798], [-3.145, 1.816, -2.798], [-3.145, 0.0, -2.226], [0.0, 0.0, -2.226], [-1.573, 2.724, -2.226], [-3.145, 0.0, -0.334], [0.0, 0.0, -0.334], [-1.573, 2.724, -0.334], [-4.718, -0.908, 0.334], [-1.573, 4.54, 0.334], [-3.145, 1.816, 0.334], [-4.718, -0.908, 2.3], [-1.573, 4.54, 2.3], [-3.145, 1.816, 2.3], [-3.145, 0.0, 2.872], [0.0, 0.0, 2.872], [-1.573, 2.724, 2.872], [-3.147, 0.001, 4.769], [-0.001, 0.0, 4.769], [-1.574, 2.725, 4.769], [-4.719, -0.907, 5.425], [-1.574, 4.541, 5.425], [-3.146, 1.817, 5.425], [-3.146, 1.815, 7.397], [-1.573, -0.909, 7.397], [-0.0, 1.816, 7.397], [-1.574, 2.723, 7.957], [-0.001, -0.0, 7.957], [-3.146, -0.001, 7.957], [-1.575, 2.721, 9.855], [-0.002, 5.445, 9.855], [-3.148, -0.003, 9.855], [-0.002, 1.814, 10.804], [-1.575, 4.538, 10.804], [-3.148, 1.814, 10.804], [-1.576, 0.904, 12.528], [-0.003, 3.628, 12.528], [-3.148, 3.628, 12.528], [-0.003, 5.445, 12.606], [-3.148, -0.003, 12.606], [-1.576, 2.721, 12.606], [-1.575, 4.537, 14.15], [-0.002, 1.813, 14.15], [-3.147, 1.813, 14.15], [-3.147, -0.003, 15.775], [-0.002, 5.445, 15.775], [-1.575, 2.721, 15.774], [-1.574, 0.904, 15.761], [-3.147, 3.628, 15.761], [-0.002, 3.628, 15.761], [-3.146, 1.813, 17.369], [-0.0, 1.813, 17.369], [-1.573, 4.537, 17.369], [-3.146, -0.003, 18.973], [-0.0, 5.445, 18.973], [-1.573, 2.721, 18.973], [-1.573, 0.905, 18.973], [-3.145, 3.628, 18.973], [-0.0, 3.628, 18.973]]}, "structure_relaxed_in_r2scan": {"lattice_angstrom": [[0.0, 5.448, 0.0], [-4.718, -2.724, 0.0], [-1.566, 0.901, 35.782]], "species": ["Ti", "Ti", "Ti", "B", "B", "B", "B", "B", "B", "Ti", "Ti", "Ti", "N", "N", "N", "Ti", "Ga", "Ga", "N", "N", "N", "Al", "Al", "Al", "N", "N", "N", "Ga", "Ga", "Ga", "N", "N", "N", "Al", "Al", "Al", "N", "N", "N", "Ga", "Ga", "Ga", "N", "N", "N", "Al", "Al", "Al", "N", "N", "N", "Ga", "Ga", "Ga", "N", "N", "N", "Al", "Al", "Al", "N", "N", "N", "Ti", "Ti", "Ti", "B", "B", "B", "B", "B", "B", "Ti", "Ti", "Ti", "B", "B", "B", "B", "B", "B", "Ti", "Ti", "Ti", "B", "B", "B", "B", "B", "B"], "cartesian_positions_angstrom": [[-1.567, 0.908, -15.272], [-3.143, 3.63, -15.27], [0.003, 3.627, -15.272], [-1.568, 2.721, -13.703], [-3.143, -0.004, -13.705], [0.004, -0.0, -13.705], [0.004, 1.814, -13.697], [-1.568, -0.91, -13.699], [-3.141, 1.813, -13.699], [0.005, 3.636, -12.177], [-3.138, -1.82, -12.177], [-1.574, 0.901, -12.177], [-3.088, 0.032, -10.657], [0.001, 5.382, -10.657], [-1.629, 2.756, -10.656], [-4.717, -0.909, -9.984], [-3.144, 1.816, -9.849], [-1.572, 4.538, -9.849], [-3.145, 1.816, -7.902], [-1.572, -0.909, -7.902], [0.001, 1.816, -7.911], [0.0, 0.011, -7.314], [-1.562, 2.717, -7.314], [-3.154, -0.006, -7.314], [-3.144, 0.0, -5.43], [0.0, -0.002, -5.43], [-1.574, 2.725, -5.43], [-4.718, -0.908, -4.754], [-1.572, 4.54, -4.751], [-3.145, 1.816, -4.751], [-4.718, -0.908, -2.798], [-1.573, 4.54, -2.798], [-3.145, 1.816, -2.798], [-3.145, 0.0, -2.226], [0.0, 0.0, -2.226], [-1.573, 2.724, -2.226], [-3.145, 0.0, -0.334], [0.0, 0.0, -0.334], [-1.573, 2.724, -0.334], [-4.718, -0.908, 0.334], [-1.573, 4.54, 0.334], [-3.145, 1.816, 0.334], [-4.718, -0.908, 2.3], [-1.573, 4.54, 2.3], [-3.145, 1.816, 2.3], [-3.145, 0.0, 2.872], [0.0, 0.0, 2.872], [-1.573, 2.724, 2.872], [-3.152, 0.003, 4.753], [-0.007, 0.003, 4.753], [-1.579, 2.727, 4.753], [-4.726, -0.904, 5.437], [-1.58, 4.543, 5.437], [-3.153, 1.82, 5.437], [-3.16, 1.823, 7.385], [-1.587, -0.902, 7.385], [-0.014, 1.823, 7.385], [-1.587, 2.731, 7.982], [-0.014, 0.007, 7.982], [-3.16, 0.007, 7.982], [-1.583, 2.727, 9.86], [-0.01, 5.451, 9.859], [-3.156, 0.003, 9.859], [0.022, 1.8, 10.813], [-1.552, 4.525, 10.813], [-3.125, 1.801, 10.813], [-1.565, 0.9, 12.53], [0.008, 3.624, 12.53], [-3.137, 3.624, 12.529], [0.013, 5.437, 12.599], [-3.132, -0.011, 12.599], [-1.559, 2.713, 12.6], [-1.562, 4.53, 14.158], [0.012, 1.805, 14.158], [-3.134, 1.806, 14.158], [-3.136, -0.009, 15.748], [0.01, 5.439, 15.748], [-1.563, 2.715, 15.748], [-1.563, 0.898, 15.741], [-3.136, 3.623, 15.742], [0.01, 3.623, 15.741], [-3.136, 1.807, 17.325], [0.009, 1.807, 17.326], [-1.563, 4.531, 17.325], [-3.136, -0.009, 18.915], [0.009, 5.439, 18.915], [-1.564, 2.715, 18.912], [-1.563, 0.898, 18.917], [-3.136, 3.623, 18.918], [0.01, 3.623, 18.917]]}}], "notes_on_the_results": {"notes": ["in cell 1 the two interfaces together hold much more N than the semiconductor's formula gives, as the search could add and remove atoms; a real contact with less N to draw on could have another barrier", "the search could add or remove atoms at the chemical potentials given, as if from a reservoir, and the interface energy includes what that gained; had the two crystals been their only source, with pure elements left over or the alloy's proportions shifted, the same cells would give 3.64 J/m², or less if those elements reacted in turn"]}, "run_times": ["structure search with the learned potential PET-MAD, 5 runs (90 to 222 atoms): 755 to 1,397 s each on 16 vCPUs (AMD EPYC, Intel Xeon).", "r²SCAN relaxation in our DFT code (90 atoms): 267 s on 16 vCPUs (AMD EPYC).", "r²SCAN single point in our DFT code (90 atoms): 187 s on 16 vCPUs (AMD EPYC)."]}